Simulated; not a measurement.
{"formula": "PmSeCl", "space_group": "P2_1/m", "property": "relaxed structure and formation energy", "method": {"name": "r²SCAN+rVV10", "program": "our DFT code"}, "notes": ["A learned potential took the relaxation's first steps, and DFT finished it. No distortion of lower symmetry was looked for, except any that an order of spins or orbitals brings, so the crystal may be unstable against one.", "The hull is built from a list of measured and predicted phases of these elements, in the same method. Most of those were relaxed by a learned potential and then loosely by DFT, which in a few left the potential's cell as it was.", "The density takes Pm's mass number as 145.", "The formation energy is relative to double hcp Pm, trigonal Se and Cl₂ molecules.", "Pm is calculated as trivalent, with its 4f electrons held in the core, so their moment and levels are left out. Its PAW file is pslibrary's, regenerated with an added f projector that was set by agreement with VASP.", "Holding 4f in the core leaves false steps in formation energy from one lanthanide to the next. The energy above the hull mostly cancels these steps. A frozen 4f shell overstates the lanthanides' contraction. In our r²SCAN tests against measured cells, insulators' volumes were typically 2% too large with Pr or Nd and 1 to 2% too small with Dy to Tm, against 0.5% too large with Y, La or Lu.", "Promethium has no stable isotope, so this crystal is radioactive.", "The gap in r²SCAN+rVV10 is usually too narrow, but the 4f levels that are left out, above all Pr's and Tb's, can really lie inside a wide gap, and make the real one narrower still."], "values": {"formation_energy_eV_per_atom": -2.436, "energy_above_hull_meV_per_atom": 28, "band_gap_eV": 2.46, "gap_is_direct": false, "least_direct_gap_eV": 2.62, "density_g_per_cm3": 5.13, "volume_Å3_per_atom": 27.99, "magnetic_order_without_4f_moments": "none", "dimensions_of_bonding": 3, "is_polar": false, "nearest_neighbours_Å": {"Pm–Cl": 2.87, "Pm–Se": 2.9}, "neighbours": {"Pm": "3 Cl (1 at 2.87 and 2 at 2.90 Å) and 4 Se (2 at 2.90, 1 at 2.91 and 1 at 2.96 Å)", "Se": "4 Pm (2 at 2.90, 1 at 2.91 and 1 at 2.96 Å)", "Cl": "3 Pm (1 at 2.87 and 2 at 2.90 Å)"}, "lowest_mixture_of_other_formulas": [{"formula": "Pm2Se3", "space_group": "Pnma", "share_of_atoms": 0.556, "formation_energy_eV_per_atom": -2.23, "structure_is_from": "the Materials Project"}, {"formula": "PmCl3", "space_group": "P6_3/m", "share_of_atoms": 0.444, "formation_energy_eV_per_atom": -2.756, "structure_is_by_analogy": true}], "energy_above_that_mixture_meV_per_atom": 28}, "structure": {"cell": {"a": 5.625, "b": 4.354, "c": 7.245, "beta": 108.8}, "sites": [["Pm", "2e", 0.1645, 0.25, 0.2992], ["Se", "2e", 0.719, 0.25, 0.4206], ["Cl", "2e", 0.7569, 0.25, 0.9382]], "relaxed_in": "r²SCAN+rVV10", "before_relaxation": {"source": "a calculated one from the Alexandria database", "space_group": "P2_1/m", "cell": {"a": 5.669, "b": 4.438, "c": 7.319, "beta": 109.05}, "sites": [["Pm", "2e", 0.164, 0.25, 0.2999], ["Se", "2e", 0.7208, 0.25, 0.4241], ["Cl", "2e", 0.7636, 0.25, 0.9359]]}}, "notes_on_the_results": {"notes": ["Through its 4 Se and 3 Cl, Pm shares edges with 8 Pm, and corners with 2 Pm.", "Another structure of this formula, one built by analogy with a form of LaSeCl, in space group Pnma, lies 25 meV per atom below the crystal. That structure has a formation energy of −2.461 eV per atom and 23.4 Å³ per atom, and is listed with 12 atoms in its primitive cell. On its own mesh of k-points, that structure's gap is 1.5 eV in r²SCAN+rVV10.", "No moments survive from a start with parallel spins.", "The band gap is indirect, from Γ to the zone-boundary point k = (0.5, 0, 0). The least direct gap lies at a point near k = (0, 0.05, 0). Here k is in the reciprocal axes of the conventional cell."], "on_the_method": {"known_error": "On compounds with a large volume per atom in our tests, it missed measured formation enthalpies by 0.06 eV per atom and volumes by 1.7% on average. Its competing phases and elements may have used any of our builds. Put on one zero, their energies agreed within 0.13 meV per atom in nine of ten, but about one magnetic run in fifty ended in another state."}}, "run_times": {"relaxation_and_ground_state": ["The learned potential PET-OMat, first guess at the structure, which DFT may not use (6 atoms): 10 s on 4 vCPUs (AMD EPYC).", "Our DFT code, r²SCAN+rVV10 single point, 2 runs (6 atoms): 8 s (60 k-points, spin-polarised) and 11 s (240 k-points) on 4 vCPUs.", "Our DFT code, r²SCAN+rVV10 relaxation (6 atoms, 60 k-points, 5 steps): 10 s on 4 vCPUs (Intel Xeon).", "Our DFT code, r²SCAN+rVV10 single point with band energies, 3 runs (6 atoms, 60 k-points): from 6 s (bands at 130 k-points) to 6 s (bands at 8 k-points) on 4 vCPUs, summing to 18 s.", "Together these used 3.8 vCPU-minutes."]}}